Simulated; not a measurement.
{"formula": "Ni2Si", "space_group": "Pnma", "property": "relaxed structure and ground state", "method": {"name": "PBE0", "program": "dft", "in_general": "The crystal is relaxed with density functional theory in a plane-wave PAW code, using PBE0, a hybrid functional with a quarter of exact exchange, with spin. DFT starts from a learned potential's guess (PET-MAD or PET-OMat) where that lies near the starting structure, and from the starting structure too where the guess goes far. A few collinear magnetic orders are tried wherever a moment survives, and the relaxation keeps the starting symmetry unless such an order lowers it. All this is at 0 K, for perfectly ordered crystals, without zero-point energy, spin–orbit coupling, a Hubbard U or long-range dispersion forces. Here r²SCAN relaxes each crystal first and searches its magnetic orders. PBE0 then relaxes it again on a coarser k-mesh, and its energy is corrected to the usual mesh by the change that r²SCAN shows between the two. In HSE06, where we tested it, that leaves an error of about 2 meV per atom in an insulator, and up to 20 in a metal. Where both functionals give a crystal no moments and a gap of over 0.15 eV, and r²SCAN shows that the coarser mesh displaces its structure, that is corrected in the same way.", "caveats": ["Elemental Ni's magnetic order and energy are in doubt, since its d orbitals have several states. In our tests in HSE06, a ferromagnet of lower symmetry lay 0.05 eV per atom below the cubic one that was compared."]}, "notes": ["PBE0 began from r²SCAN's result, and ran on a coarser k-mesh. Its energy is corrected to the usual mesh by the change that r²SCAN shows between the two, which in a metal leaves it uncertain by 5 to 20 meV per atom.", "Elemental Ni's magnetic order and energy are in doubt, since its d orbitals have several states. In our tests in HSE06, a ferromagnet of lower symmetry lay 0.05 eV per atom below the cubic one that was compared."], "structure": {"cell": {"a": 5.1, "b": 3.634, "c": 6.919}, "sites": [["Ni", "4c", 0.0393, 0.25, 0.1952], ["Ni", "4c", 0.1624, 0.25, 0.5617], ["Si", "4c", 0.2232, 0.25, 0.8832]], "relaxed_in": "PBE0", "starting_structure": "a measured one from the Crystallography Open Database", "before_relaxation": {"space_group": "Pnma", "cell": {"a": 4.99, "b": 3.72, "c": 7.06}, "sites": [["Ni", "4c", 0.042, 0.25, 0.203], ["Ni", "4c", 0.175, 0.25, 0.563], ["Si", "4c", 0.237, 0.25, 0.886]]}}, "values": {"volume_Å3_per_atom": 10.69, "density_g_per_cm3": 7.53, "formation_energy_eV_per_atom": -0.577, "band_gap_eV": 0.0, "magnetic_order": "none"}, "measured": ["Measured at an unlisted temperature: a = 4.990 Å, b = 3.720 Å and c = 7.060 Å (Toman, Acta Crystallographica 5, 329, 1952; COD 2310985). The relaxed volume is 2.1% smaller. In the measured cell, the relaxed fractional coordinates put every atom within 0.08 Å of its measured place."], "notes_on_the_results": {"notes": ["Relaxed Ni₂Si: space group Pnma, 12 atoms in the primitive cell, 10.69 Å³ per atom, 7.53 g/cm³", "Neighbours: Ni1 has 5 Si (2 at 2.32, 1 at 2.35 and 2 at 2.54 Å) and 8 Ni at 2.54 to 2.68 Å. Ni2 has 5 Si (1 at 2.25, 3 at 2.27 and 1 at 2.89 Å) and 8 Ni at 2.54 to 2.68 Å. Si has 10 Ni (9 at 2.25 to 2.54 and 1 at 2.89 Å). The shortest Si–Si distance is 3.15 Å.", "Formation energy: −0.577 eV per atom, from fcc Ni (space group Fm-3m, antiferromagnetic in the lowest state that our search found in PBE0, unlike the real metal) and Si (space group Fd-3m).", "Magnetism: no moments. No lower state with moments came from a search in r²SCAN, or from a start with high spins in PBE0.", "r²SCAN had relaxed the crystal to 10.65 Å³ per atom.", "Band gap (PBE0): none, so it is a metal."]}, "run_times": {"this_calculation": ["r²SCAN single point, 7 runs (12 atoms): from 8 s (240 k-points, light settings) to 64 s (240 k-points, spin-polarised, light settings) on 4 vCPUs, summing to 3.9 min.", "r²SCAN relaxation (12 atoms, 288 k-points, 6 steps): 31 s on 16 vCPUs (AMD EPYC).", "PBE0 single point, 3 runs (12 atoms, 108 k-points): from 2.9 min (spin-polarised) to 3.5 min on 16 vCPUs, summing to 9.4 min.", "PBE0 relaxation (12 atoms, 108 k-points, 9 steps): 12 min on 16 vCPUs (Intel Xeon).", "Together these used 6.2 vCPU-hours."]}}